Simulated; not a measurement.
{"formula": "Fe2VSn", "space_group": "Fm-3m", "property": "shifts of the vibrations at Γ with pressure", "method": {"name": "harmonic modes at Γ, from force constants by displacements in r²SCAN, in cells with 2% less and more volume, with the shape and atoms relaxed, in the same magnetic order", "program": "The DFT code, with our own scripts for the modes and their slopes", "known_error": "In our only test on a metal, Sb, the slope was nearly twice the measured one, while in 14 insulators without moments, half of 62 measured slopes, all under 10 cm⁻¹ per GPa, were met within 0.4."}, "notes": ["A Grüneisen parameter is −d ln ν/d ln V, and a slope is that times the frequency over the bulk modulus, both at zero pressure and 0 K.", "In our tests on 20 non-magnetic metals in r²SCAN, 1.5 times the k-points along each axis changed the highest line's Grüneisen parameter by 3% or less in 18, and by 10 and 14% in the other two.", "The magnetic order lowers the symmetry, and so splits some lines. Their means are given.", "In our tests, two codes' Grüneisen parameters differed by up to 0.15 for lines above 170 cm⁻¹, and mostly by up to 0.4 for those from 90 to 150, and none under 90 was compared.", "The k-points can move a metal's low modes far: in our tests a denser mesh raised one by half in one metal, and made a large imaginary one real in another.", "The values leave out spin–orbit coupling.", "The remaining notes are on the crystal's structure and ground state.", "r²SCAN puts the magnetic metals Cr, Fe and Co too low in energy beside many of their compounds, so one that has been made can seem unstable, most of all where that element is among its competing phases. r²SCAN puts grey tin, the reference for Sn, about 0.1 eV per atom too far below white tin, the metal (against the real difference in Mehl et al., arXiv:2010.07168). So a metal's formation energy can be about 0.1 eV too high for each Sn atom, as our fit to measured intermetallics also finds, with a wide scatter. That changes its energy above the hull only where elemental Sn is a competing phase.", "r²SCAN can give a metal moments that are too large, or that the real one lacks, and can choose the wrong order."], "caution": "Some of these results are doubtful; see the notes after them.", "structure": {"cell": {"a": 6.038}, "sites": [["Fe", "8c", 0.25, 0.25, 0.25], ["V", "4a", 0, 0, 0], ["Sn", "4b", 0.5, 0.5, 0.5]], "relaxed_in": "r²SCAN", "starting_structure": "a measured one from the Crystallography Open Database"}, "values": {"highest_mode_slope_cm-1_per_GPa": 2.7, "highest_mode_gruneisen_parameter": 1.73, "least_gruneisen_parameter_of_modes_from_50_cm-1": 1.73, "modes": [{"frequency_cm-1": 188, "symmetry": "T1u", "allowed_in": "infrared", "gruneisen_parameter": 2.18, "slope_cm-1_per_GPa": 2.7, "kinetic_energy_and_motion": "V 82%"}, {"frequency_cm-1": 226, "symmetry": "T2g", "allowed_in": "Raman", "gruneisen_parameter": 1.99, "slope_cm-1_per_GPa": 3.0, "kinetic_energy_and_motion": "Fe 100%"}, {"frequency_cm-1": 234, "symmetry": "T1u", "allowed_in": "infrared", "gruneisen_parameter": 1.73, "slope_cm-1_per_GPa": 2.7, "kinetic_energy_and_motion": "Fe 53%, Sn 47%"}], "bulk_modulus_GPa": 149}, "ground_state": {"method": "r²SCAN", "program": "dft", "energy_above_hull_meV_per_atom": 142, "magnetic_order": "antiferromagnetic"}, "notes_on_the_results": {"notes": ["If it's really a metal, free electrons largely hide the infrared lines.", "A separate calculation of its harmonic spectrum, by frozen waves, found no imaginary mode at its own wavevectors.", "The remaining notes are on the crystal's structure and ground state.", "In its magnetic order, a distortion strains the crystal by up to 1.8%, which is averaged out in the structure that is given."]}, "run_times": {"this_property": ["r²SCAN relaxation in a fixed cell, 7 runs (8 atoms, 768 k-points, spin-polarised, 1 step): 11 to 15 s each on 16 vCPUs (AMD EPYC), summing to 90 s.", "r²SCAN finite-difference Γ-point phonons with their ground state, 3 runs (8 atoms, 768 k-points, spin-polarised): 4.7 to 5.5 min each on 16 vCPUs (AMD EPYC), summing to 15 min.", "Together these used 4.5 vCPU-hours."]}}